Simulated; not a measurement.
{"formula": "ZrTiCu4", "space_group": "P4/mmm", "property": "optical response and colour of a metal", "method": {"name": "r²SCAN", "program": "dft", "known_error": "In our tests on 21 metals, its reflectance near 633 nm missed the measured one by 4 percentage points in the median, but by 19 to 28 in copper, TiN and AuAl₂, and in an earlier test by 38 in VN."}, "notes": ["The spectrum is that of independent particles, without local fields or spin–orbit coupling. The free electrons' damping isn't calculated, but taken as 0.1 eV. The transitions between bands are smeared by 0.1 eV, and their lifetimes, which would smooth peaks and dips, are left out.", "A reflectance is a flat surface's at normal incidence, and the colour is that of its mirror reflection in daylight. They and ε are means over polarisations. The film is free-standing and has that mean ε, and the sunlight is AM1.5G. The sphere is far smaller than the wavelength, and a value for a range is a mean over photon energy. The dip is the lowest clear local minimum from 390 to 750 nm, and its place is only rough.", "r²SCAN puts the filled d bands of Cu too high, so any transitions from them begin too low, in a true metal by some tenths of an eV. These are the figures of the magnetic order that is given, and can change much with that order. The plasma energy and colour can be far off if the moments are false.", "The lowest plasmon is taken as the first energy at which ε₁ rises through zero with an ε₂ under 2, or under 5 if that zero is sharp. The strongest peak of energy loss can lie far higher. Over 8 eV ε₁ often grazes zero, so the plasmon can be many eV wide, and another zero could have counted. Its energy hasn't been tested against measurement.", "The remaining notes are on the crystal's structure and ground state.", "r²SCAN can give a metal moments that are too large, or that the real one lacks, and can choose the wrong order."], "caution": "The crystal's structure or ground state is in some doubt; see the notes after the results.", "values": {"unscreened_plasma_energy_of_free_electrons_eV": 2.77, "least_unscreened_plasma_energy_over_polarisations_eV": 1.79, "polarisation_of_plasmon_and_onset": "across c", "lowest_plasmon_eV": 13.45, "interband_onset_eV": null, "reflectance_percent": {"450 nm": 47, "550 nm": 51, "633 nm": 53, "650 nm": 54}, "permittivity_at_633_nm": {"ε1": 0.81, "ε2": 22}, "dip_in_reflectance": {"wavelength_nm": 400, "reflectance_percent": 43}, "interband_ε2": {"0.5 eV": 48, "0.75 eV": 44, "1 eV": 32, "1.25 eV": 28, "1.5 eV": 31, "2 eV": 22, "3 eV": 13, "5 eV": 11}, "colour_CIELAB": {"L*": 77, "a*": -1, "b*": 4, "C*": 4}, "sunlight_absorbed_by_an_opaque_piece_percent": 45, "daylight_through_a_10_nm_film_percent": 24, "width_of_hyperbolic_range_eV": 0.0, "absorption_of_a_small_sphere_in_water_um2_per_um3": {"400 to 700 nm": 15, "700 to 1350 nm": 4.6}, "mean_interband_ε2_from_800_to_2500_nm": 35}, "structure": {"cell": {"a": 3.193, "c": 8.366}, "sites": [["Zr", "1a", 0, 0, 0], ["Ti", "1d", 0.5, 0.5, 0.5], ["Cu", "2g", 0, 0, 0.3359], ["Cu", "2h", 0.5, 0.5, 0.1933]], "relaxed_in": "r²SCAN", "starting_structure": "a calculated one from the Alexandria database"}, "ground_state": {"method": "r²SCAN", "program": "dft", "energy_above_hull_meV_per_atom": 63, "magnetic_order": "ferromagnetic", "kind_of_order_is_decided_in_this_method": false}, "notes_on_the_results": {"notes": ["The free electrons' plasma energy is 2.77 eV (3.1 across c and 1.8 along c). The plasmon is given for light polarised across c, where the crystal conducts best. That polarisation's ε₁ first rises through zero at 0.56 eV, but with an ε₂ of 43 that is too damped to count as a plasmon. The lowest zero that is sharp, or has little loss, is the plasmon at 13.45 eV.", "Up to 8 eV, the mean ε₂ of the transitions between bands has a local peak of 16 at 3.7 eV. For light polarised across c, the ε₂ of the transitions between bands is already over 1 at 0.3 eV, the lowest energy that is looked at, so no onset is given. A clear window, in which it stays under 1 just above the plasmon, is looked for only where the plasmon lies under 5 eV.", "At 633 nm, by axis, ε is 1.6 + 16i across c and −0.83 + 34i along c. Depending on the polarisation, it reflects 48% across c and 62% along c, a contrast of 14 points.", "The absorption of a small sphere of it in water has no strong, clear peak between 0.5 and 5 eV, but rises to 51 μm² per μm³ by 5 eV. The sphere's plasmon needs ε₁ near −3.5 and a small ε₂.", "From 1.94 eV to 3.08 eV, ε₁ is negative for one polarisation and positive for another, and that is the widest of several such stretches. But to count as hyperbolic it has to be larger in size than ε₂ in both, and no such range is 0.05 eV wide. Within that stretch it comes nearest at 2.56 eV, where ε is 6.2 + 14i across c and −8.9 + 13i along c.", "The remaining notes are on the crystal's structure and ground state.", "The magnetic order is undecided, since the lowest states are too close to rank with confidence."]}, "run_times": {"this_property": ["r²SCAN single point with independent-particle optics (6 atoms, 1,152 k-points, 89 bands, k·p interpolation between the k-points, spin-polarised): 1.8 min on 4 vCPUs (AMD EPYC)."]}}